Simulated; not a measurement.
{"property": "adsorption energy", "adsorbate": "PhSH", "adsorbate_name": "benzenethiol", "adsorbate_formula": "C6H6S", "surface": "bare Mo(110)", "series": ["Adsorption of H2S and the thiols, RSH, on bare Mo(110), changing the group R", "Adsorption of substituted benzenes on bare Mo(110), changing the substituent", "Adsorption of PhSH on the close-packed faces of bare metals, changing the metal", "Adsorption of PhSH on the metals, nitrides and oxides that meet in selective deposition, changing the surface"], "definition": "The energy of the slab with one adsorbate, less those of the relaxed clean slab and the free adsorbate, so that a negative one means binding. It has no zero-point, thermal or spin–orbit term.", "method": "Plane-wave PAW DFT, with a dipole correction and Gaussian smearing of 0.2 eV, extrapolated to none. r²SCAN+rVV10 relaxed the slabs at a cutoff of 570 eV with a Γ-centred 3×3 mesh. rev-vdW-DF2 and vdW-DF2 each relaxed the lowest structure and its references again, with no search of its own (so a looser form may be lower in it) and with the slab scaled to its own lattice, at 510 eV (570 for vdW-DF2). The free adsorbate is in a box, at Γ with 0.01 eV of smearing, relaxed from a conformer that the learned potential OrbMol chose. The DFT code's cutoffs are the middle of a smooth edge, and its single points have its search for lower electronic states. The slab's runs have no spin.", "slab": "The slab was cut from the bulk crystal, with 4 atomic layers. The lowest 2 are held at the bulk's places. Its cell has 64 Mo, and one adsorbate on one side, which is 0.89 per nm².", "search": "The learned potential PET-MAD with D3 and another learned potential proposed poses from 240 starts and 64 further moves. DFT took a few steps in 12 trials, and went on to relax 2. The search was for the whole molecule, and didn't look for its reactions, whose products may lie much lower. Starts were put in contact, so a barrier may lie between the gas and a structure here.", "known_errors": "Against 16 measured energies of NH₃ and small organic molecules on Cu, Ag, Au and Pt, r²SCAN+rVV10 failed our check. It missed them by 0.22 eV on average (31% of their mean), always binding too strongly, and changes between like cases by 0.22 eV (42%). The other methods' errors in the energies were 11% in rev-vdW-DF2, 34% in vdW-DF2 and 55% in RPBE (4 cases). Against the RPA on its own structures, on Cu, Ru, Mo and TiN, r²SCAN+rVV10 bound molecules more strongly by 0.42 eV on average (44%, in 38 cases), and atoms and radicals by 0.45 eV (12%, in 17). rev-vdW-DF2 did so by 21% and 13%. In 70 random cases, two searches that were at least as thorough as this one differed by over 0.05 eV in five (by up to 1.2 eV, or about 50%), and in a sixth only one of them found a minimum with the molecule whole. So a lower structure is missed in a few per cent or more. In 25 cases, 1.3 to 2 times the area moved the energy by 0.02 eV on average (1%), and 0.19 at most. On ten metallic faces two more held layers moved CO's and O's energies by 0.06 eV on average (2%), and by 0.13 at most.", "adsorption_energy_eV": {"r²SCAN+rVV10": -3.8, "rev-vdW-DF2": -3.44, "vdW-DF2": -1.23}, "agreement": "The 3 functionals agree on the sign. They span 2.57 eV, or 68% of r²SCAN+rVV10's value.", "lower_product_from_another_start": {"about": "So in r²SCAN+rVV10 the whole adsorbate is at best metastable. The barrier to this wasn't calculated and may be high, and other products may lie lower.", "binding": "It is split into C6H5S (bonded to the surface's Mo) and H (bonded to the surface's Mo). Within the adsorbate 1 S–H bond opened.", "energy_from_the_same_zero_eV": {"r²SCAN+rVV10": -5.68, "rev-vdW-DF2": -5.19, "vdW-DF2": -2.88}}, "log10_of_the_desorption_rate_per_s": {"about": "Only an estimate, which takes the binding energy for the barrier. Its prefactor of 1e16 per second is assumed, and could be off by two or three powers of ten. Each 0.1 eV of error in the energy is about another, and r²SCAN+rVV10 mostly binds too strongly, so the true rate is probably higher, and may lie outside the range. A reaction may come first.", "150 °C": {"r²SCAN+rVV10": -29, "range_over_the_functionals": [-29, 1]}, "300 °C": {"r²SCAN+rVV10": -17, "range_over_the_functionals": [-17, 5]}}, "in_r²SCAN+rVV10": {"geometry": {"about": "A bond here is a distance within 0.4 Å of the sum of two covalent radii, or 0.3 Å with H.", "binding": "Its S is bonded to 2 Mo of the surface; 5 of its C are each bonded to 1 Mo of the surface; 1 of its C is bonded to 2 Mo of the surface.", "bonds_to_the_surface": {"adsorbate S (which had bonds to 1 C and 1 H) to surface Mo": {"ang": [2.43, 2.52], "bond_index_ICOBI": [0.43, 0.36]}, "adsorbate C (which had bonds to 2 C and 1 S) to surface Mo": {"ang": [2.19], "bond_index_ICOBI": [0.38]}, "adsorbate C (which had bonds to 2 C and 1 H) to surface Mo": {"ang": [2.2, 2.29, 2.46, 2.46, 2.48, 2.6], "bond_index_ICOBI": [0.47, 0.41, 0.26, 0.23, 0.23, 0.18]}}, "height_of_its_lowest_S_over_the_outermost_Mo_ang": 1.95, "its_most_changed_bonds_free_and_adsorbed_ang": {"C–C": [[1.387, 1.464], [1.388, 1.461], [1.396, 1.456], [1.389, 1.444]], "S–H": [[1.341, 1.384]], "C–H": [[1.084, 1.105], [1.083, 1.1], [1.082, 1.084], [1.083, 1.084]]}, "largest_move_in_the_slab_but_for_H_ang": {"Mo": 0.16}, "shortest_distance_to_its_periodic_images_ang": 5.56}, "parts_of_the_energy_eV": {"straining_the_slab": 0.36, "straining_the_adsorbate": 1.56, "between_its_periodic_images_without_the_slab": 0.0, "joining_the_two_in_those_shapes": -5.72}, "rVV10's_term_within_the_whole_eV": -0.84, "bader_charges_e": {"net_on_the_adsorbate's_atoms": -1.35, "at_its_closest_bonds_before_and_after": {"adsorbate C (which had bonds to 2 C and 1 S)": [-0.15, -0.29], "adsorbate S (which had bonds to 1 C and 1 H)": [0.1, -0.21], "adsorbate C (which had bonds to 2 C and 1 H)": [-0.01, -0.2], "surface Mo": [-0.06, 0.14]}}, "dipole_of_the_free_adsorbate_debye": 1.03, "work_function_clean_and_covered_eV": [4.74, 3.82], "d_band_centre_of_the_clean_site_from_the_fermi_level_eV": {"Mo": -0.22}, "structure": {"about": "In Å, from the slab's nearest atom, with z along the outward normal.", "cell_ang": [[10.891, 0.0, 0.0], [-3.63, 10.268, 0.0], [0.0, 0.0, 28.0]], "adsorbate": ["S -0.28 -1.91 1.99", "C 0.02 -0.17 2.18", "C -1.09 0.74 2.08", "C -0.89 2.17 2.33", "C 0.47 2.67 2.35", "C 1.59 1.80 2.28", "C 1.36 0.38 2.01", "H -0.13 -2.42 3.27", "H -2.08 0.34 2.33", "H -1.66 2.72 2.85", "H 0.62 3.66 2.77", "H 2.51 2.08 2.79", "H 2.19 -0.31 2.26"], "nearest_atoms_of_the_slab": ["Mo 0.00 0.00 0.00", "Mo -0.93 2.59 0.17", "Mo 1.79 2.53 0.12", "Mo 2.77 -0.09 0.03", "Mo -2.77 0.05 0.03", "Mo 0.99 -2.67 0.06", "Mo -1.80 -2.54 0.09", "Mo 0.91 5.12 0.01", "Mo 4.54 2.54 0.02", "Mo -3.66 2.57 0.01", "Mo 3.64 -2.58 0.03", "Mo -1.81 5.11 0.01", "Mo -0.91 -5.16 0.02"]}}, "as_the_other_functionals_relaxed_it": {"rev-vdW-DF2": {"lattice_longer_by_percent": 0.1, "bond_from_its_S_to_Mo_ang": 2.44}, "vdW-DF2": {"lattice_longer_by_percent": 2.7, "binding": "5 of its C are each bonded to 1 Mo of the surface; its S is bonded to 1 Mo of the surface.", "bond_from_its_C_to_Mo_ang": 2.33}}, "orbital_levels_from_the_vacuum_eV": {"about": "An empty level within 1.2 eV of the vacuum is left out.", "r²SCAN+rVV10": {"free_adsorbate": {"highest_filled": -5.56}}}, "runs_below": "They are those on the slab with its adsorbate, and any that ran out of memory. The references' had like inputs, and are left out with their warnings. The first steps were stopped after six on purpose, which the DFT code can call a failure.", "run_times": ["relaxations with a learned potential, and not DFT (77 atoms): 34 s on one shared H100.", "search for poses with the learned potential PET-MAD-S 1.6.0 and D3 (77 atoms): 676 s on 16 vCPUs (Intel Xeon).", "r²SCAN+rVV10 first steps from several poses in the DFT code, 4 runs (77 atoms): 791 to 2,284 s each on 8 vCPUs (AMD EPYC).", "r²SCAN+rVV10 relaxation (77 atoms): 897 s on 8 vCPUs (AMD EPYC).", "run in the DFT code that needed more memory, 2 runs: 310 to 551 s each on 8 vCPUs (AMD EPYC).", "r²SCAN+rVV10 single point (77 atoms): 466 s on 16 vCPUs (AMD EPYC).", "r²SCAN+rVV10 single point (77 atoms): 441 s on 8 vCPUs (AMD EPYC).", "rev-vdW-DF2 relaxation, 2 runs (77 atoms): 360 to 455 s each on 8 vCPUs (AMD EPYC).", "rev-vdW-DF2 single point, 2 runs (77 atoms): 129 to 139 s each on 8 vCPUs (AMD EPYC).", "vdW-DF2 relaxation, 2 runs (77 atoms): 595 to 992 s each on 8 vCPUs (AMD EPYC).", "vdW-DF2 single point, 2 runs (77 atoms): 81 to 90 s each on 16 vCPUs (AMD EPYC)."]}